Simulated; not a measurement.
{"formula": "K2AgAl3F12", "space_group": "R-3m", "property": "relaxed structure and formation energy", "method": {"name": "r²SCAN", "program": "dft", "known_error": "On oxides and halides in our tests, it missed measured formation enthalpies by 0.07 eV per atom and volumes by 1% on average. Its competing phases and elements may have used any of our builds. Put on one zero, their energies agreed within 0.13 meV per atom in nine of ten, but about one magnetic run in fifty ended in another state."}, "notes": ["A learned potential took the relaxation's first steps, and DFT finished it. No distortion of lower symmetry was looked for, except any that an order of spins or orbitals brings, so the crystal may be unstable against one.", "The hull is built from a list of measured and predicted phases of these elements, in the same method. Most of those were relaxed by a learned potential and then loosely by DFT, which in a few left the potential's cell as it was.", "In our tests the cohesive energies of 22 transition metals missed by 0.4 eV per atom on average, and a compound carries its elements' errors in proportion.", "A label such as F1 counts that element's sites, in the structure's order.", "The formation energy is relative to bcc K, fcc Ag, fcc Al and F₂ molecules.", "Our list of phases has no other structure of this formula, so none was compared.", "r²SCAN puts Cu's and Ag's filled d levels too high, so such a compound's gap is typically 1 to 2 eV too narrow, and can close."], "values": {"formation_energy_eV_per_atom": -3.42, "energy_above_hull_meV_per_atom": 11, "cohesive_energy_eV_per_atom": 4.86, "band_gap_eV": 4.2, "gap_is_direct": false, "least_direct_gap_eV": 4.22, "density_g_per_cm3": 3.39, "volume_Å3_per_atom": 13.48, "magnetic_order": "none", "dimensions_of_bonding": 3, "is_polar": false, "nearest_neighbours_Å": {"Al–F": 1.76, "Ag–F": 2.48, "K–F": 2.61}, "neighbours": {"K": "9 F (3 at 2.61, 3 at 3.18 and 3 at 3.38 Å) [6 more F at 3.52 Å]", "Ag": "6 F at 2.48 Å [AgF₆ octahedron, angles 79 to 101°]", "Al": "6 F (2 at 1.76 and 4 at 1.83 Å) [AlF₆ octahedron]", "F1": "2 Al at 1.83 Å (146° apart) and 2 K at 3.18 and 3.38 Å", "F2": "1 Al at 1.76 Å, 1 Ag at 2.48 Å and 1 K at 2.61 Å"}, "shortest_distances_of_other_pairs_Å": {"Al–Al": 3.5, "Ag–Al": 3.5}, "lowest_mixture_of_other_formulas": [{"formula": "KAlF4", "space_group": "P2_1/m", "share_of_atoms": 0.667, "formation_energy_eV_per_atom": -3.653, "structure_is_from": "the Materials Project"}, {"formula": "Ag2AlF5", "space_group": "Immm", "share_of_atoms": 0.222, "formation_energy_eV_per_atom": -2.545, "structure_is_from": "Alexandria"}, {"formula": "AlF3", "space_group": "R-3c", "share_of_atoms": 0.111, "formation_energy_eV_per_atom": -3.87, "structure_is_from": "the Materials Project"}], "energy_above_that_mixture_meV_per_atom": 11}, "structure": {"cell": {"a": 6.997, "c": 17.165}, "sites": [["K", "6c", 0, 0, 0.3771], ["Ag", "3a", 0, 0, 0], ["Al", "9d", 0.5, 0, 0.5], ["F", "18h", 0.1261, 0.8739, 0.1574], ["F", "18h", 0.1508, 0.8492, 0.7316]], "relaxed_in": "r²SCAN", "before_relaxation": {"source": "a calculated one from the Alexandria database", "space_group": "R-3m", "cell": {"a": 7.106, "c": 17.656}, "sites": [["K", "6c", 0, 0, 0.3728], ["Ag", "3a", 0, 0, 0], ["Al", "9d", 0.5, 0, 0.5], ["F", "18h", 0.1258, 0.8742, 0.1589], ["F", "18h", 0.1528, 0.8472, 0.7331]]}}, "notes_on_the_results": {"notes": ["Through its 6 F, Ag shares corners with 6 Al. Through its 6 F, Al shares corners with 2 Ag and 4 Al (Al–F–Al 146°). That count leaves out K.", "No moments survive from a start with parallel spins.", "The band gap is indirect, from the zone-boundary point k = (0, 0, 1.5) to Γ. The least direct gap lies at Γ. Here k is in the reciprocal axes of the conventional cell."]}, "run_times": {"relaxation_and_ground_state": ["The learned potential PET-MAD, first guess at the structure, which DFT may not use (18 atoms): 13 s on 4 vCPUs (AMD EPYC).", "r²SCAN single point (18 atoms, 50 k-points, spin-polarised): 20 s on 4 vCPUs (Intel Xeon).", "r²SCAN relaxation (18 atoms, 50 k-points, 7 steps): 25 s on 4 vCPUs (Intel Xeon).", "r²SCAN relaxation (18 atoms, 196 k-points, 2 steps): 8 s on 16 vCPUs (Intel Xeon).", "r²SCAN single point with band energies, 2 runs (18 atoms, 50 k-points): 13 s (bands at 6 k-points) and 19 s (bands at 32 k-points) on 4 vCPUs (Intel Xeon).", "Together these used 8.1 vCPU-minutes."]}}